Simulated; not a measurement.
{"step": "CH2CHOH* → CH2COH* + H*", "face": "Rh(111)", "about": "Part of a network of reactions for the thermal atomic layer deposition of Rh on itself. The slab was cut from the crystal at rev-vdW-DF2's lattice (a = 3.811 Å), and is 6.6 Å thick, with its lowest 50% of atoms held. In rev-vdW-DF2's tests of this slab with Cl, CO and an adatom, a finer k-mesh than the energies' moved an energy of adsorption by up to 0.01 eV (0.6%), a wider cell (where the site was the same) by 0.04 eV (2.1%), and more held layers by 0.06 eV (3.0%), where the percentages are of those energies' mean size. The clean slab has no moment in rev-vdW-DF2, but r²SCAN+rVV10 has a magnetic state that is 3 meV an atom lower, which isn't used.", "method": "Plane-wave PAW DFT in our DFT code. rev-vdW-DF2 made the structures and vibrations, from starts that learned potentials proposed, and r²SCAN+rVV10, optB88-vdW and RPBE are single points on those structures. optB88-vdW is close kin to rev-vdW-DF2, so their agreement shows little, and RPBE has no dispersion, so it binds large fragments too weakly. A star marks what is adsorbed. Each fragment is alone in its cell on a clean face, where a film that grows is crowded and rough. Energies are electronic, with no zero-point energy unless they say so. The slab is Rh64, with its lowest 32 atoms held, in a cell of 1.01 nm² by 22.5 Å, with a dipole correction. Its k-mesh is 2×2 shifted for structures and 3×3 shifted for energies, which are extrapolated from a Gaussian smearing of 0.2 eV. Each energy had a search for lower electronic states. rev-vdW-DF2's also tested for a magnet, and the other methods have spin only where it found one. Wavenumbers are with the slab held still, so by the reduced mass the stretch of a bond to one of its atoms is too low, by up to about half where that atom is much the lighter. Reactants and products are each at their lowest found, and apart, from runs that aren't among those timed here. Free molecules and solids were relaxed in rev-vdW-DF2 too, in cells and meshes of their own, and each method has one cutoff for them and the slab. Atoms count as bonded within 1.22 times the sum of their covalent radii plus 0.1 Å, and hollows of different stacking aren't told apart.", "search": "The learned potential PET-MAD began 18 scans and 40 guesses with the bonds half made, and refined the lowest, which it also tried at 24 other places. Another learned potential climbed from 32 copies of the lowest tops. DFT tried 4 of the lowest paths, and a lower one may exist. Moves between sites and conformers are taken to be faster than the step. One calculator jumped between all these structures, which is the likely cause of any warning on its trajectory's energy.", "known_errors": ["Against 15 barriers of small molecules on Ru, Rh, Ir and NiAl, derived from measurements (three are those of functionals that match molecular beams, one of them RPBE), the mean absolute error was 0.41 eV (46% of the mean size) in rev-vdW-DF2, 0.50 (55%) in r²SCAN+rVV10, 0.35 (39%) in optB88-vdW and 0.16 (18%) in RPBE. On average rev-vdW-DF2 put the 7 from the gas 0.56 eV (77%) too low, the 5 splittings on the surface 0.29 eV (31%) too low and the 3 recombinations 0.28 eV (22%) too high. In rev-vdW-DF2, 29 differences between them of over 0.2 eV (0.87 on average) were 58% off, and 86% had the right sign. So rev-vdW-DF2 missed our pass mark (0.2 eV and 25%, with differences under 50% off and 85% right in sign). RPBE met it. Trends between faces are barely tested. No measured case had a halogen, a precursor or a large ligand, or was on Mo or a silicide.", "A random 162 steps were searched again on PET-MAD alone, about three times as hard and from another seed. In rev-vdW-DF2 its top was over 0.1 eV lower (about 14% of a typical barrier) in 24, and that much higher in 11. Only 10 of the lower ones were converged saddles that lead to the products, and those were at most 0.5 eV lower.", "As a test of the program alone, VASP made r²SCAN+rVV10 single points on the same structures for 1099 steps of smaller fragments without spin. Its barriers differed from our DFT code's by a mean 0.004 eV (0.6% of their mean size), and by at most 0.03."], "outcome": "The top is a saddle that was converged on DFT's forces, with a negative curvature along its mode. DFT relaxations from its two sides gave the structures before and after it. Those could stop at 0.05 eV/Å, so either may be a shelf and no true minimum.", "top_above_the_reactants_eV": {"rev-vdW-DF2": 0.42, "r²SCAN+rVV10": 0.4, "optB88-vdW": 0.51, "RPBE": 0.38, "range": "0.13 eV, 30% of their mean size (0.11 eV without RPBE)"}, "top_above_the_free_molecule_eV": {"rev-vdW-DF2": -0.91, "r²SCAN+rVV10": -1.21, "optB88-vdW": -0.79, "RPBE": 0.11, "range": "1.32 eV, 175% of their mean size (0.42 eV without RPBE)", "signs": "differ, but only by RPBE's"}, "reaction_energy_eV": {"rev-vdW-DF2": -0.26, "r²SCAN+rVV10": -0.26, "optB88-vdW": -0.17, "RPBE": -0.29, "range": "0.12 eV, 49% of their mean size (0.09 eV without RPBE)", "signs": "agree"}, "rates": {"about": "By transition-state theory, at kT/h over the highest in free energy of the top and the two sides, with no tunnelling, diffusion or count of equivalent paths. Where two fragments meet, a constant is per site, and is to be multiplied by both coverages. The adsorbate's atoms vibrate harmonically on a rigid slab, with imaginary modes and those under 50 cm⁻¹ raised to that, which understates the entropy of what is loosely bound.", "°C": [200, 300, 400], "forward": {"rev-vdW-DF2_zero_point_change_to_the_top_eV": -0.15, "rev-vdW-DF2_prefactor_over_the_top_at_300_°C_per_s": "1.9e+13", "log10_rate_constant_per_s": {"rev-vdW-DF2": [10.3, 10.9, 11.3], "r²SCAN+rVV10": [10.6, 11.1, 11.5], "optB88-vdW": [9.4, 10.1, 10.6], "RPBE": [10.7, 11.2, 11.6], "range": [1.3, 1.1, 1.0], "range_without_RPBE": [1.2, 1.0, 0.9]}}, "backward": {"rev-vdW-DF2_zero_point_change_to_the_top_eV": 0.01, "rev-vdW-DF2_prefactor_over_the_top_at_300_°C_per_s": "1.5e+13", "log10_rate_constant_per_s": {"rev-vdW-DF2": [5.8, 7.1, 8.1], "r²SCAN+rVV10": [6.0, 7.3, 8.2], "optB88-vdW": [5.8, 7.1, 8.0], "RPBE": [5.9, 7.2, 8.1], "range": [0.2, 0.2, 0.2], "range_without_RPBE": [0.2, 0.2, 0.2]}}, "from_the_gas": {"about": "Of an ideal gas that is trapped at every collision, and then either leaves or takes this step, on 15 sites a nm².", "collisions_per_site_and_s_at_10_Pa": [12000.0, 11000.0, 10000.0], "log10_chance_per_collision": {"rev-vdW-DF2": [0.0, 0.0, 0.0], "r²SCAN+rVV10": [0.0, 0.0, 0.0], "optB88-vdW": [0.0, 0.0, 0.0], "RPBE": [-4.6, -4.5, -4.4], "range": [4.6, 4.5, 4.4], "range_without_RPBE": [0.0, 0.0, 0.0]}}}, "in_rev-vdW-DF2": {"apart": {"CH2CHOH*": "C to 1 Rh (×2); O to 1 Rh", "CH2COH*": "C to 1 Rh; C to 2 Rh", "H*": "H to 3 Rh"}, "along_the_path": {"before": {"eV_against_the_top_on_the_structures_mesh": -0.38, "parting_C4–H5_Å": 1.1, "bonded": "C to 1 Rh (×2); O to 1 Rh"}, "top": {"eV_against_the_top_on_the_structures_mesh": 0.0, "parting_C4–H5_Å": 1.48, "bonded": "C to 1 Rh; C to 2 Rh; H to 1 Rh"}, "after": {"eV_against_the_top_on_the_structures_mesh": -0.59, "parting_C4–H5_Å": 2.81, "bonded": "C to 1 Rh; C to 2 Rh; H to 3 Rh"}}, "at_the_top": {"bonds_to_the_slab_Å": {"C1–Rh(s)": [2.14], "C4–Rh(s)": [2.03, 2.4], "H5–Rh(s)": [1.65]}, "own_bonds_Å": {"C1–H2": 1.1, "C1–H3": 1.1, "C1–C4": 1.43, "C4–O6": 1.35, "O6–H7": 0.99}, "bader_charge_e": -0.05, "bader_charges_e": {"C1": -0.09, "H2": 0.05, "H3": 0.07, "C4": 0.43, "H5": 0.02, "O6": -1.06, "H7": 0.55}, "work_function_eV": {"clean": 5.43, "with_it": 5.04}, "d_band_centre_of_the_bonded_atoms_when_clean_eV": -1.77, "largest_move_of_a_slab_atom_Å": 0.19, "wavenumbers_cm-1": "706i 73 97 194 248 383 456 565 590 610 669 898 931 1050 1196 1317 1403 1793 2957 3053 3305", "structure_Å": "C1 0.00 0.00 2.17; H2 -0.86 -0.68 2.27; H3 0.00 0.83 2.89; C4 1.27 -0.58 1.86; H5 1.22 -2.06 1.77; O6 2.31 -0.18 2.63; H7 3.16 -0.49 2.21; Rh(s) 0.15 0.66 0.14; Rh(s) 1.51 -1.69 0.19"}}, "notes": ["No barrier was sought between the gas and its adsorbed state."], "run_times": ["a search for a fragment's poses with the learned potential PET-MAD (71 atoms): 464 s on 16 vCPUs (AMD EPYC).", "a search for a step's saddles with the learned potential PET-MAD (71 atoms): 571 s on 16 vCPUs (AMD EPYC).", "rev-vdW-DF2 search for a saddle and its ends in our DFT code, with the learned potential PET-MAD choosing the steps, 2 runs (71 atoms): 456 to 975 s each on 16 vCPUs (AMD EPYC).", "rev-vdW-DF2 relaxation of a slab in our DFT code (64 atoms): 27 s on 16 vCPUs (AMD EPYC).", "rev-vdW-DF2 single point on a slab in our DFT code, with a search for lower electronic states, 3 runs (64 to 71 atoms): 21 to 429 s each on 16 vCPUs (AMD EPYC).", "r²SCAN+rVV10 single point on a slab in our DFT code, with a search for lower electronic states, 2 runs (64 to 71 atoms): 103 to 213 s each on 16 vCPUs (AMD EPYC).", "optB88-vdW single point on a slab in our DFT code, with a search for lower electronic states, 2 runs (64 to 71 atoms): 43 to 83 s each on 16 vCPUs (AMD EPYC).", "RPBE single point on a slab in our DFT code, with a search for lower electronic states, 2 runs (64 to 71 atoms): 26 to 55 s each on 16 vCPUs (AMD EPYC).", "searches for saddles and their ends with a learned potential, and not DFT (71 atoms): 5 s on one shared H100.", "rev-vdW-DF2 force constants of an adsorbate by finite differences in our DFT code, 2 runs (71 atoms): 358 to 517 s each on 16 vCPUs (AMD EPYC)."]}